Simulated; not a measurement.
{"formula": "Sr3Pd2Bi3", "space_group": "Cmcm", "property": "Bader charges", "method": {"name": "r²SCAN+rVV10, with Bader's analysis of the density", "program": "our DFT code", "known_error": "In our tests on over 100 crystals, our DFT code's and VASP's mean charges of an element differed by 0.01 e in the median, and by about 0.3 e at most, in perchlorates, where our DFT code's match a calculation with all the electrons."}, "notes": ["Sites are numbered by element in the order of the structure's list, and are given only where an element's atoms differ by 0.05 e or more.", "A Bader charge is not an oxidation state: in a salt it's usually smaller, and in an alloy it also counts how the atoms share the space.", "Our own script averages the atoms' charges, and gives any maximum of the density on a bond between two like atoms of a non-metal or metalloid to those atoms.", "Electrons between the atoms, as in an electride, count as an atom's unless the density has a maximum there.", "The values leave out spin–orbit coupling."], "structure": {"cell": {"a": 4.805, "b": 11.705, "c": 16.222}, "sites": [["Sr", "4c", 0, 0.1344, 0.25], ["Sr", "8f", 0, 0.4134, 0.1094], ["Pd", "8f", 0, 0.2984, 0.6021], ["Bi", "4c", 0, 0.8356, 0.25], ["Bi", "8f", 0, 0.1283, 0.0346]], "relaxed_in": "r²SCAN+rVV10", "starting_structure": "a calculated one from the Alexandria database"}, "values": {"mean_charges_e": {"Sr": 1.36, "Pd": -0.86, "Bi": -0.79}, "charges_of_unlike_sites_e": {"Bi1": -1.32, "Bi2": -0.52}, "mean_basin_volumes_Å3": {"Sr": 20.7, "Pd": 27.2, "Bi": 37.2}}, "ground_state": {"method": "r²SCAN+rVV10", "program": "our DFT code", "energy_above_hull_meV_per_atom": 7, "magnetic_order": "none"}, "run_times": {"this_property": ["Our DFT code, r²SCAN+rVV10 single point with Bader charges (16 atoms, 240 k-points): 27 s on 16 vCPUs (AMD EPYC)."]}}